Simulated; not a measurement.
{"subject": "Diffusion of Ru along the coincidence interface of Cu(111) with bcc Ta(110)", "series": ["Solutes and the host's own atoms diffusing along the coincidence interface of Cu(111) with bcc Ta(110), in which the moving element changes", "Diffusion of Ru along interfaces of Cu (fcc), in which the liner or cap changes"], "method": "Plane-wave PAW r²SCAN, at a cutoff of 450 eV, with no spin–orbit coupling, zero-point energy, tunnelling or entropy. The periodic cell has 138 sites and one defect, 8.8 Å from its images. Its size is fixed, as are the atoms at its second interface, 14.7 Å away through the Cu and 9.3 Å on the other side. The perfect crystal's cell has 108 sites, and meshes that are about as dense. A learned potential proposed the defect's forms and the hops between them, some of several atoms at once, from 4.5 Å into the Cu, where heights are negative, to 1.0 Å beyond the interface. The guest wasn't tried on the sites of the Ta or inside that, where it may lie lower. An optimiser of ours then relaxed on r²SCAN's forces the forms that might be lowest, and the forms and saddles of the lowest routes, aiming at 0.03 eV/Å, on 5 k-points and with a Gaussian smearing of 0.25 eV. It passed by those of the host's hops that the potential, corrected by the case's DFT results, put about 0.3 eV or more under their route's top. Hops in which atoms pass from site to site in a ring round the cell were left out. Each relaxed hop was traced from end to end, in steps that move no atom by more than about 1 Å, so a short one may have no points but its ends and its top. No frequencies were calculated. Each energy is a single point on 31 k-points, with a search for lower electronic states, extrapolated from a smearing of 0.15 eV. There the program solves a few k-points and interpolates to the rest, and the search's trials take a coarser mesh. The other methods are such single points on r²SCAN's deciding structures, on 31 k-points, scaled to their own volume of Cu: PBEsol (360 eV, lengths × 0.9964) and RPBE (360 eV, lengths × 1.0269). Lengths, charges and moments are r²SCAN's. A route is a chain of hops that carries Ru on without end, at least partly along the named direction, and its migration barrier is its highest point over that defect's lowest form. A guest and its vacancy or extra atom travel together, within about half the cell's width, so routes on which they part are left out. Each activation energy counts from the lowest state in its own cell, so where the interface binds the mover it can have a higher one than the crystal and still carry more. An activation energy adds the cost of forming that defect from the lowest state of Ru in the same cell, with the host's atoms taken from or given to the perfect crystal.", "known_errors": "In random cases without a gap, a second search, twice as hard and on another potential, changed the easiest direction's value by 0.03 eV on average (2% of the mean value), and by over 0.1 eV in 4 of 32, and the other direction's by 0.02 eV on average (1% of the mean value), and by over 0.1 eV in 3 of 32. In tests, mostly of metals' grain boundaries, a new search in a cell of about twice the area changed the easiest direction's value by 0.15 eV on average (8% of the mean value), and by over 0.1 eV in 7 of 12, and the other direction's by 0.13 eV on average (6% of the mean value), and by over 0.1 eV in 3 of 11. One ordered boundary or interface at 0 K isn't a real one, which is more disordered and has many routes.", "lab_check": "This sort missed its lab check, of activation energies along wires' interfaces. Differences between liners or caps were off by 0.39 eV, or 128% of their measured size. Real liners and caps are often amorphous, and ours are crystals.", "clean_interface": {"method": "r²SCAN", "surface_cells_of_wire_and_partner": [14, 10], "angle_between_their_shortest_lattice_vectors_deg": 10.2, "wire_strain_percent": 0, "partner_principal_strains_percent": [3.1, -2.7], "wire_thickness_A": 14.7, "partner_thickness_A": 9.2, "wire_atoms_in_a_full_layer": 14, "wire_atoms_added_at_the_interface": 0, "wires_outer_layers": [{"atoms": 14, "spacing_from_the_partners_first_layer_A": 2.31}], "pairs_across_the_interface": {"Cu-Ta": {"shortest_A": 2.53, "within_3.62_A": {"pairs_per_nm2": 58.1, "mean_A": 2.99}}}, "work_of_separation_J_m2": 3.49, "work_of_parting_one_layer_within_the_wire_J_m2": 3.08, "found_by": "learned potentials' searches over translations and the number of the wire's atoms, with the lowest forms relaxed in r²SCAN. The orientation and termination were chosen, and the interface was kept sharp."}, "doubts": ["Some of these results are doubtful; see the notes after them."], "in_the_perfect_crystal": [{"defect": "Ru on a site", "searched": {"PET-MAD": {"starts": 5, "forms": 1}, "r²SCAN": {"forms": 1}}, "forms": [{"form": "A", "Ru": {"neighbours_A": {"Cu": [2.55, 2.55, 2.55, 2.55, 2.55, 2.56, 2.56, 2.56, 2.56, 2.56, 2.56, 2.56]}, "next_atom_beyond_those_A": 3.58, "Voronoi_volume_A3": 11.8, "from_the_nearest_Cu_site_A": 0.0, "Bader_charge_e": -0.25, "moment_muB": -0.0}, "over_the_lowest_form_eV": {"r²SCAN": 0.0}}], "lowest_form_over_the_lowest_state_of_Ru_here_eV": {"r²SCAN": 0.0, "PBEsol": 0.0, "RPBE": 0.0}}, {"defect": "Ru in place of Cu, with one Cu vacancy", "searched": {"PET-MAD": {"starts": 20, "forms": 6, "paths": 9}, "r²SCAN": {"forms": 6, "paths": 1}}, "forms": [{"form": "A", "Ru": {"neighbours_A": {"Cu": [2.54, 2.55, 2.55, 2.55, 2.55, 2.55, 2.56, 2.56, 2.56, 2.56, 2.56, 2.56]}, "next_atom_beyond_those_A": 3.56, "Voronoi_volume_A3": 11.8, "from_the_nearest_Cu_site_A": 0.02, "Bader_charge_e": -0.25, "moment_muB": -0.0}, "emptiest_Cu_site_before_it_was_emptied": {"neighbours_A": {"Cu": [2.53, 2.53, 2.53, 2.53, 2.53, 2.53, 2.53, 2.53, 2.53, 2.53, 2.53, 2.53]}, "next_atom_beyond_those_A": 3.58, "Voronoi_volume_A3": 11.4}, "nearest_atom_to_that_site_now_A": 2.48, "Ru_to_that_A": 4.36, "over_the_lowest_form_eV": {"r²SCAN": 0.0}}, {"form": "B", "Ru": {"neighbours_A": {"Cu": [2.55, 2.55, 2.55, 2.56, 2.56, 2.56, 2.56, 2.56, 2.56, 2.56, 2.56, 2.56]}, "next_atom_beyond_those_A": 3.57, "Voronoi_volume_A3": 11.8, "from_the_nearest_Cu_site_A": 0.01, "Bader_charge_e": -0.25, "moment_muB": 0.0}, "emptiest_Cu_site_before_it_was_emptied": {"neighbours_A": {"Cu": [2.53, 2.53, 2.53, 2.53, 2.53, 2.53, 2.53, 2.53, 2.53, 2.53, 2.53, 2.53]}, "next_atom_beyond_those_A": 3.58, "Voronoi_volume_A3": 11.4}, "nearest_atom_to_that_site_now_A": 2.49, "Ru_to_that_A": 5.65, "over_the_lowest_form_eV": {"r²SCAN": 0.05}}, {"form": "C", "Ru": {"neighbours_A": {"Cu": [2.55, 2.55, 2.55, 2.55, 2.56, 2.56, 2.56, 2.56, 2.56, 2.56, 2.56, 2.58]}, "next_atom_beyond_those_A": 3.57, "Voronoi_volume_A3": 11.8, "from_the_nearest_Cu_site_A": 0.01, "Bader_charge_e": -0.25, "moment_muB": -0.0}, "emptiest_Cu_site_before_it_was_emptied": {"neighbours_A": {"Cu": [2.53, 2.53, 2.53, 2.53, 2.53, 2.53, 2.53, 2.53, 2.53, 2.53, 2.53, 2.53]}, "next_atom_beyond_those_A": 3.58, "Voronoi_volume_A3": 11.4}, "nearest_atom_to_that_site_now_A": 2.46, "Ru_to_that_A": 5.04, "over_the_lowest_form_eV": {"r²SCAN": 0.1}}, {"form": "D", "Ru": {"neighbours_A": {"Cu": [2.52, 2.52, 2.52, 2.52, 2.55, 2.55, 2.57, 2.57, 2.58, 2.58, 2.58]}, "next_atom_beyond_those_A": 3.49, "Voronoi_volume_A3": 12.7, "from_the_nearest_Cu_site_A": 0.06, "Bader_charge_e": -0.23, "moment_muB": 0.0}, "emptiest_Cu_site_before_it_was_emptied": {"neighbours_A": {"Cu": [2.53, 2.53, 2.53, 2.53, 2.53, 2.53, 2.53, 2.53, 2.53, 2.53, 2.53, 2.53]}, "next_atom_beyond_those_A": 3.58, "Voronoi_volume_A3": 11.4}, "nearest_atom_to_that_site_now_A": 2.46, "Ru_to_that_A": 2.46, "over_the_lowest_form_eV": {"r²SCAN": 0.13}}], "lowest_form_over_the_lowest_state_of_Ru_here_eV": {"r²SCAN": 1.13, "PBEsol": 1.23, "RPBE": 0.98}, "main_hops": [{"hop": 1, "between_forms": ["D", "D"], "atoms_that_move_A": [["Ru", 2.4]], "Ru_at_the_top": {"neighbours_A": {"Cu": [2.41, 2.41, 2.41, 2.41, 2.73, 2.73, 2.73, 2.73]}, "next_atom_beyond_those_A": 3.28, "Voronoi_volume_A3": 14.8, "Bader_charge_e": -0.03, "moment_muB": 1.37}, "top_over_its_two_ends_eV": {"r²SCAN": [1.14, 1.14]}, "top_over_the_lowest_form_eV": {"r²SCAN": 1.26}}], "lowest_route_in_any_direction": {"hops_in_a_repeat": 5, "repeat_A": 2.53, "highest_hop": 1, "migration_barrier_eV": {"r²SCAN": 1.26, "PBEsol": 1.33, "RPBE": 1.22}}}, {"defect": "Ru as an interstitial, or on a site beside an interstitial Cu atom", "not_calculated": "The learned potential put this defect's forms, and any routes that it found, over 1 eV above another's."}], "at_the_interface": [{"defect": "Ru on a site", "searched": {"PET-MAD": {"starts": 44, "forms": 28}, "r²SCAN": {"forms": 8}}, "forms": [{"form": "A", "Ru": {"height_A": -0.81, "neighbours_A": {"Ta": [2.49, 2.71, 2.95, 3.11], "Cu": [2.55, 2.55, 2.6, 2.65, 2.66, 2.7, 2.8, 2.81, 2.83]}, "next_atom_beyond_those_A": 3.63, "Voronoi_volume_A3": 13.5, "from_the_nearest_Cu_site_A": 0.23, "Bader_charge_e": -0.7, "moment_muB": 0.0}, "over_the_lowest_form_eV": {"r²SCAN": 0.0}}, {"form": "B", "Ru": {"height_A": -0.81, "neighbours_A": {"Ta": [2.5, 2.71, 2.8], "Cu": [2.54, 2.56, 2.58, 2.58, 2.7, 2.76, 2.78, 2.81, 2.85]}, "next_atom_beyond_those_A": 3.33, "Voronoi_volume_A3": 13.5, "from_the_nearest_Cu_site_A": 0.24, "Bader_charge_e": -0.69, "moment_muB": 0.0}, "over_the_lowest_form_eV": {"r²SCAN": 0.04}}, {"form": "C", "Ru": {"height_A": -0.85, "neighbours_A": {"Ta": [2.47, 2.79, 2.88], "Cu": [2.56, 2.57, 2.6, 2.61, 2.64, 2.69, 2.74, 2.8, 2.88]}, "next_atom_beyond_those_A": 3.26, "Voronoi_volume_A3": 13.6, "from_the_nearest_Cu_site_A": 0.29, "Bader_charge_e": -0.67, "moment_muB": 0.0}, "over_the_lowest_form_eV": {"r²SCAN": 0.09}}], "lowest_form_over_the_lowest_state_of_Ru_here_eV": {"r²SCAN": 0.0, "PBEsol": 0.0, "RPBE": 0.0}}, {"defect": "Ru in place of Cu, with one Cu vacancy", "searched": {"PET-MAD": {"starts": 292, "forms": 239, "paths": 360}, "r²SCAN": {"forms": 30, "paths": 19, "further_tops_looked_at": 6}}, "forms": [{"form": "A", "Ru": {"height_A": -0.79, "neighbours_A": {"Ta": [2.5, 2.73, 2.76], "Cu": [2.55, 2.55, 2.59, 2.65, 2.7, 2.72, 2.78, 2.82, 2.86]}, "next_atom_beyond_those_A": 3.28, "Voronoi_volume_A3": 13.5, "from_the_nearest_Cu_site_A": 0.26, "Bader_charge_e": -0.7, "moment_muB": 0.0}, "emptiest_Cu_site_before_it_was_emptied": {"height_A": -1.41, "neighbours_A": {"Cu": [2.41, 2.42, 2.43, 2.45, 2.46, 2.49, 2.5, 2.53, 2.62], "Ta": [2.53]}, "next_atom_beyond_those_A": 3.44, "Voronoi_volume_A3": 11.8}, "nearest_atom_to_that_site_now_A": 2.25, "Ru_to_that_A": 4.68, "over_the_lowest_form_eV": {"r²SCAN": 0.0}}, {"form": "B", "Ru": {"height_A": -0.81, "neighbours_A": {"Ta": [2.48, 2.75, 2.8], "Cu": [2.54, 2.56, 2.58, 2.64, 2.7, 2.74, 2.77, 2.84, 2.84]}, "next_atom_beyond_those_A": 3.26, "Voronoi_volume_A3": 13.5, "from_the_nearest_Cu_site_A": 0.27, "Bader_charge_e": -0.69, "moment_muB": 0.0}, "emptiest_Cu_site_before_it_was_emptied": {"height_A": -1.41, "neighbours_A": {"Cu": [2.42, 2.44, 2.44, 2.45, 2.47, 2.48, 2.49, 2.5, 2.63], "Ta": [2.54]}, "next_atom_beyond_those_A": 3.35, "Voronoi_volume_A3": 11.9}, "nearest_atom_to_that_site_now_A": 2.16, "Ru_to_that_A": 4.68, "over_the_lowest_form_eV": {"r²SCAN": 0.02}}, {"form": "C", "Ru": {"height_A": -0.83, "neighbours_A": {"Cu": [2.53, 2.55, 2.58, 2.59, 2.7, 2.74, 2.76, 2.78, 2.79], "Ta": [2.55, 2.57, 2.89]}, "next_atom_beyond_those_A": 3.56, "Voronoi_volume_A3": 13.3, "from_the_nearest_Cu_site_A": 0.32, "Bader_charge_e": -0.66, "moment_muB": 0.0}, "emptiest_Cu_site_before_it_was_emptied": {"height_A": -1.41, "neighbours_A": {"Cu": [2.41, 2.42, 2.43, 2.45, 2.46, 2.49, 2.5, 2.53, 2.62], "Ta": [2.53]}, "next_atom_beyond_those_A": 3.44, "Voronoi_volume_A3": 11.8}, "nearest_atom_to_that_site_now_A": 2.19, "Ru_to_that_A": 4.22, "over_the_lowest_form_eV": {"r²SCAN": 0.05}}, {"form": "D", "Ru": {"height_A": -0.84, "neighbours_A": {"Ta": [2.39, 2.86], "Cu": [2.49, 2.55, 2.57, 2.66, 2.69, 2.72, 2.72, 2.75]}, "next_atom_beyond_those_A": 3.08, "Voronoi_volume_A3": 14.2, "from_the_nearest_Cu_site_A": 0.34, "Bader_charge_e": -0.61, "moment_muB": 0.0}, "emptiest_Cu_site_before_it_was_emptied": {"height_A": -1.1, "neighbours_A": {"Cu": [2.42, 2.48, 2.5, 2.51, 2.55, 2.63, 2.64, 2.66, 2.67], "Ta": [2.61, 2.97, 3.16]}, "next_atom_beyond_those_A": 3.52, "Voronoi_volume_A3": 13.0}, "nearest_atom_to_that_site_now_A": 2.03, "Ru_to_that_A": 2.27, "over_the_lowest_form_eV": {"r²SCAN": 0.65}}, {"form": "E", "Ru": {"height_A": -0.87, "neighbours_A": {"Ta": [2.42, 2.65, 3.01], "Cu": [2.45, 2.59, 2.62, 2.71, 2.83, 2.84, 2.86, 2.96]}, "next_atom_beyond_those_A": 3.43, "Voronoi_volume_A3": 15.2, "from_the_nearest_Cu_site_A": 0.24, "Bader_charge_e": -0.63, "moment_muB": 0.0}, "emptiest_Cu_site_before_it_was_emptied": {"height_A": -1.02, "neighbours_A": {"Cu": [2.45, 2.5, 2.54, 2.55, 2.6, 2.62, 2.64, 2.69, 2.81], "Ta": [2.61, 3.0, 3.08]}, "next_atom_beyond_those_A": 3.22, "Voronoi_volume_A3": 13.2}, "nearest_atom_to_that_site_now_A": 2.13, "Ru_to_that_A": 2.47, "over_the_lowest_form_eV": {"r²SCAN": 1.01}}], "main_hops": [{"hop": 1, "between_forms": ["one that isn't listed", "one that isn't listed"], "atoms_that_move_A": [["Cu", 2.39]], "Cu_at_the_top": {"height_A": -3.27, "neighbours_A": {"Cu": [2.32, 2.35, 2.36, 2.4, 2.53, 2.66, 2.7, 2.83]}, "next_atom_beyond_those_A": 2.98, "Voronoi_volume_A3": 14.2, "Bader_charge_e": 0.07, "moment_muB": 0.0}, "top_over_the_lowest_form_eV": {"r²SCAN": 1.45}}, {"hop": 2, "between_forms": ["E", "D"], "atoms_that_move_A": [["Ru", 2.18]], "Ru_at_the_top": {"height_A": -0.86, "neighbours_A": {"Cu": [2.39, 2.58, 2.58, 2.8, 2.88, 3.0], "Ta": [2.47, 2.68, 2.7]}, "next_atom_beyond_those_A": 3.28, "Voronoi_volume_A3": 15.5, "Bader_charge_e": -0.65, "moment_muB": 0.0}, "top_over_its_two_ends_eV": {"r²SCAN": [0.45, 0.81]}, "top_over_the_lowest_form_eV": {"r²SCAN": 1.46}}], "lowest_route_along_[-101]": {"highest_hop": 2, "migration_barrier_eV": {"r²SCAN": 1.46, "PBEsol": 1.49, "RPBE": 1.21}}, "lowest_route_along_[1-21]": {"highest_hop": 2, "migration_barrier_eV": {"r²SCAN": 1.46, "PBEsol": 1.49, "RPBE": 1.21}}}, {"defect": "Ru as an interstitial, or on a site beside an interstitial Cu atom", "not_calculated": "The learned potential put this defect's forms, and any routes that it found, over 1 eV above another's."}], "result": {"in the perfect crystal": {"carried_in_r²SCAN_by": "Ru in place of Cu, with one Cu vacancy", "activation_energy_eV": {"r²SCAN": 2.39, "PBEsol": 2.56, "RPBE": 2.2}}, "along [-101]": {"carried_in_r²SCAN_by": "Ru in place of Cu, with one Cu vacancy", "activation_energy_eV": {"r²SCAN": 1.95, "PBEsol": 2.08, "RPBE": 1.78}}, "along [1-21]": {"carried_in_r²SCAN_by": "Ru in place of Cu, with one Cu vacancy", "activation_energy_eV": {"r²SCAN": 1.95, "PBEsol": 2.08, "RPBE": 1.78}}, "segregation_energy_eV_negative_if_bound": {"r²SCAN": -1.23, "PBEsol": -1.17, "RPBE": -1.19}, "easiest_top_over_the_lowest_state_in_the_perfect_crystal_eV": {"r²SCAN": 0.72, "PBEsol": 0.91, "RPBE": 0.6}, "easiest_direction_less_the_perfect_crystal_eV": {"r²SCAN": -0.45, "PBEsol": -0.48, "RPBE": -0.42}, "agreement": "The methods agree on the sign. In r²SCAN, PBEsol and RPBE the activation energy is lower along the interface. They span 0.06 eV, or 12% of the largest.", "with_the_segregation_energy_counted": {"about": "That difference plus the segregation energy is the change in the activation energy of the flux of Ru, while it's dilute and in equilibrium with the perfect crystal. A strongly bound one soon fills its sites, and then gains less.", "easiest_direction_less_the_perfect_crystal_eV": {"r²SCAN": -1.68, "PBEsol": -1.65, "RPBE": -1.6}, "agreement": "The methods agree on the sign. In r²SCAN, PBEsol and RPBE that flux has a lower activation energy along the interface. They span 0.08 eV, or 5% of the largest."}, "log10_rates": {"about": "The common logarithm of (kT/h) exp(−E/kT), per second, with that activation energy as E. The prefactor is assumed, and entropies and correlation are left out, so it may be off by a few powers of ten.", "at_100_C": {"easiest direction": {"r²SCAN": -13.4, "PBEsol": -15.2, "RPBE": -11.2, "spread": 4.0}, "perfect crystal": {"r²SCAN": -19.4, "PBEsol": -21.7, "RPBE": -16.8, "spread": 4.9}}, "at_400_C": {"easiest direction": {"r²SCAN": -1.5, "PBEsol": -2.4, "RPBE": -0.2, "spread": 2.2}, "perfect crystal": {"r²SCAN": -4.7, "PBEsol": -6.0, "RPBE": -3.3, "spread": 2.7}}}}, "structures": {"of": "Ru in place of Cu, with one Cu vacancy, at the interface, relaxed in r²SCAN", "cell_A": [[7.5846, 4.379, 0.0], [-2.5282, 8.7579, 0.0], [0.9129, 1.7468, 23.9855]], "interface_at_z_A": 11.99, "symbols": "Ta Ta Ta Ta Ta Ta Ta Ta Ta Ta Cu Cu Cu Cu Cu Cu Cu Cu Cu Cu Cu Cu Cu Cu Ta Ta Ta Ta Ta Ta Ta Ta Ta Ta Ta Ta Ta Ta Ta Ta Ta Ta Ta Ta Ta Ta Ta Ta Ta Ta Ta Ta Ta Ta Cu Cu Cu Cu Cu Cu Cu Cu Cu Cu Cu Cu Cu Cu Cu Cu Cu Cu Cu Cu Cu Cu Cu Cu Cu Cu Cu Cu Cu Cu Cu Cu Cu Cu Cu Cu Cu Cu Cu Cu Cu Cu Cu Cu Cu Cu Cu Cu Cu Cu Cu Cu Cu Cu Cu Cu Cu Cu Cu Cu Cu Cu Cu Cu Cu Cu Cu Cu Cu Cu Cu Cu Cu Cu Cu Cu Cu Cu Cu Cu Cu Cu Ru", "lowest_form_A": [[3.62, 4.77, 20.0], [0.04, 10.9, 20.0], [2.33, 9.19, 20.1], [1.36, 6.51, 20.11], [0.34, 3.87, 20.05], [6.9, 5.65, 20.02], [3.34, 11.82, 20.03], [-0.98, 8.27, 20.04], [5.62, 10.02, 20.08], [4.63, 7.39, 20.05], [4.9, 8.84, 22.41], [6.29, 11.15, 22.4], [5.03, 13.2, 22.3], [6.22, 6.82, 22.32], [1.11, 6.77, 22.62], [0.08, 9.01, 22.3], [1.11, 2.26, 22.24], [7.39, 9.02, 22.46], [2.48, 8.84, 22.6], [1.38, 11.19, 22.22], [2.27, 4.45, 22.22], [3.82, 10.99, 22.42], [5.09, 4.63, 22.24], [3.55, 6.62, 22.31], [6.23, 7.92, 13.14], [5.23, 5.28, 13.09], [4.96, 12.29, 13.1], [3.98, 9.68, 13.17], [2.94, 7.01, 13.2], [1.89, 4.39, 13.15], [0.9, 1.78, 13.06], [1.66, 11.42, 12.82], [0.72, 8.78, 13.13], [-0.31, 6.17, 13.17], [0.3, 3.92, 15.44], [6.87, 5.69, 15.39], [-0.97, 8.32, 15.43], [5.62, 10.08, 15.45], [4.6, 7.44, 15.45], [3.59, 4.8, 15.39], [0.07, 10.93, 15.31], [3.32, 11.83, 15.35], [2.34, 9.2, 15.45], [1.31, 6.56, 15.5], [1.96, 4.35, 17.73], [0.95, 1.72, 17.7], [0.7, 8.73, 17.76], [-0.32, 6.1, 17.79], [6.25, 7.85, 17.75], [5.24, 5.22, 17.71], [1.7, 11.36, 17.69], [4.99, 12.24, 17.73], [3.97, 9.62, 17.77], [2.96, 6.99, 17.79], [5.33, 6.4, 0.51], [-1.0, 4.22, 0.6], [5.37, 10.82, 0.46], [6.61, 4.22, 0.4], [1.54, 4.2, 0.51], [0.27, 6.45, 0.61], [-0.95, 8.66, 0.39], [0.27, 2.03, 0.42], [2.82, 6.37, 0.56], [1.56, 8.64, 0.52], [2.83, 2.08, 0.35], [4.1, 8.59, 0.52], [2.83, 10.8, 0.43], [4.08, 4.23, 0.41], [6.64, 5.67, 2.52], [0.31, 3.48, 2.58], [-0.98, 5.68, 2.62], [5.38, 12.26, 2.5], [2.85, 3.49, 2.52], [1.56, 5.66, 2.61], [0.3, 7.89, 2.59], [1.59, 1.32, 2.49], [4.1, 5.66, 2.58], [2.82, 7.86, 2.58], [1.57, 10.08, 2.53], [5.34, 7.85, 2.6], [4.09, 10.06, 2.54], [5.38, 3.49, 2.5], [1.56, 7.12, 4.67], [2.84, 9.31, 4.63], [4.13, 2.76, 4.6], [2.84, 4.94, 4.64], [5.35, 9.3, 4.66], [4.12, 11.5, 4.58], [5.39, 4.93, 4.59], [4.08, 7.11, 4.66], [-0.95, 7.12, 4.65], [0.34, 0.56, 4.57], [6.63, 7.12, 4.62], [0.32, 9.33, 4.62], [1.6, 2.75, 4.6], [0.3, 4.93, 4.67], [2.83, 6.38, 6.75], [4.1, 8.55, 6.74], [2.87, 10.74, 6.66], [4.13, 4.21, 6.66], [6.64, 8.56, 6.72], [5.38, 10.73, 6.71], [6.67, 4.18, 6.62], [5.38, 6.39, 6.67], [0.32, 6.37, 6.75], [-0.93, 8.57, 6.68], [0.34, 2.01, 6.63], [1.59, 8.57, 6.73], [2.88, 2.02, 6.68], [1.6, 4.2, 6.72], [4.15, 5.67, 8.76], [5.41, 7.84, 8.8], [4.11, 9.97, 8.81], [2.87, 12.17, 8.65], [0.36, 3.44, 8.76], [-0.91, 5.63, 8.81], [5.35, 12.18, 8.73], [6.67, 5.63, 8.64], [1.62, 5.61, 8.89], [0.33, 7.82, 8.8], [1.59, 1.29, 8.69], [2.84, 7.8, 8.89], [1.61, 10.04, 8.78], [2.93, 3.48, 8.76], [5.47, 4.77, 10.62], [6.74, 6.95, 10.79], [5.4, 9.34, 10.91], [3.91, 11.37, 10.86], [2.78, 0.63, 10.72], [0.3, 4.73, 10.92], [-1.08, 7.15, 10.83], [5.38, 13.64, 10.75], [3.1, 4.94, 10.93], [4.28, 7.14, 10.95], [2.69, 9.24, 10.95], [-0.73, 11.56, 10.82], [1.44, 6.99, 11.2]], "top_of_the_easiest_route_A": [[3.62, 4.77, 20.0], [0.04, 10.9, 20.0], [2.33, 9.19, 20.1], [1.36, 6.51, 20.11], [0.34, 3.87, 20.05], [6.9, 5.65, 20.02], [3.34, 11.82, 20.03], [-0.98, 8.27, 20.04], [5.62, 10.02, 20.08], [4.63, 7.39, 20.05], [4.9, 8.84, 22.41], [6.29, 11.15, 22.4], [5.03, 13.2, 22.3], [6.22, 6.82, 22.32], [1.11, 6.77, 22.62], [0.08, 9.01, 22.3], [1.11, 2.26, 22.24], [7.39, 9.02, 22.46], [2.48, 8.84, 22.6], [1.38, 11.19, 22.22], [2.27, 4.45, 22.22], [3.82, 10.99, 22.42], [5.09, 4.63, 22.24], [3.55, 6.62, 22.31], [6.16, 7.64, 13.15], [5.06, 5.01, 13.1], [4.87, 12.03, 12.93], [3.93, 9.34, 13.12], [2.84, 6.79, 13.19], [1.92, 4.24, 13.11], [0.9, 1.64, 13.07], [1.63, 11.09, 13.15], [0.53, 8.51, 13.16], [-0.44, 5.9, 13.2], [0.25, 3.79, 15.43], [6.82, 5.54, 15.36], [-1.05, 8.16, 15.4], [5.56, 9.92, 15.47], [4.55, 7.3, 15.44], [3.55, 4.66, 15.42], [-0.0, 10.78, 15.41], [3.31, 11.66, 15.4], [2.26, 9.03, 15.45], [1.24, 6.42, 15.48], [1.93, 4.29, 17.73], [0.92, 1.66, 17.7], [0.66, 8.66, 17.77], [-0.35, 6.03, 17.8], [6.23, 7.79, 17.76], [5.22, 5.17, 17.72], [1.67, 11.29, 17.72], [4.96, 12.18, 17.72], [3.95, 9.56, 17.78], [2.93, 6.93, 17.77], [5.38, 6.49, 0.52], [-0.96, 4.31, 0.61], [5.43, 10.91, 0.45], [6.66, 4.31, 0.4], [1.6, 4.29, 0.51], [0.32, 6.53, 0.61], [-0.9, 8.75, 0.37], [0.32, 2.12, 0.42], [2.88, 6.47, 0.57], [1.61, 8.72, 0.51], [2.88, 2.16, 0.34], [4.15, 8.68, 0.52], [2.88, 10.89, 0.42], [4.13, 4.32, 0.41], [6.74, 5.84, 2.52], [0.4, 3.64, 2.57], [-0.89, 5.84, 2.61], [5.48, 12.42, 2.49], [2.95, 3.66, 2.51], [1.66, 5.83, 2.61], [0.4, 8.05, 2.57], [1.69, 1.48, 2.47], [4.2, 5.83, 2.58], [2.91, 8.03, 2.59], [1.67, 10.24, 2.52], [5.43, 8.01, 2.61], [4.19, 10.23, 2.54], [5.48, 3.66, 2.5], [1.71, 7.36, 4.66], [2.98, 9.55, 4.64], [4.28, 2.99, 4.6], [3.0, 5.17, 4.63], [5.49, 9.54, 4.65], [4.26, 11.74, 4.59], [5.53, 5.18, 4.61], [4.23, 7.35, 4.66], [-0.81, 7.36, 4.63], [0.48, 0.8, 4.57], [6.78, 7.36, 4.62], [0.47, 9.56, 4.61], [1.75, 2.99, 4.58], [0.44, 5.16, 4.65], [3.04, 6.69, 6.72], [4.3, 8.86, 6.73], [3.06, 11.06, 6.7], [4.33, 4.51, 6.68], [6.82, 8.87, 6.71], [5.57, 11.05, 6.69], [6.85, 4.49, 6.66], [5.57, 6.69, 6.69], [0.5, 6.69, 6.73], [-0.75, 8.87, 6.66], [0.54, 2.32, 6.62], [1.77, 8.88, 6.74], [3.07, 2.32, 6.66], [1.79, 4.52, 6.66], [4.38, 6.02, 8.8], [5.63, 8.19, 8.82], [4.39, 10.35, 8.79], [3.12, 12.57, 8.79], [0.59, 3.86, 8.69], [-0.7, 6.01, 8.82], [5.61, 12.52, 8.71], [6.94, 6.02, 8.65], [1.83, 6.08, 8.77], [0.54, 8.24, 8.82], [1.84, 1.64, 8.68], [3.11, 8.23, 8.83], [1.85, 10.43, 8.8], [3.07, 3.87, 8.69], [5.85, 5.4, 10.74], [7.07, 7.51, 10.76], [5.75, 9.68, 10.98], [1.85, 3.12, 10.74], [0.68, 5.38, 10.85], [-0.68, 7.52, 10.92], [5.7, 13.95, 10.67], [3.08, 5.57, 10.86], [1.9, 7.79, 10.9], [0.64, 9.89, 10.87], [4.44, 7.58, 10.99], [1.66, 12.33, 10.81], [3.39, 10.7, 11.13]]}, "notes_on_the_results": {"doubts": ["For Ru in place of Cu, with one Cu vacancy, at the interface: in this narrow cell it can travel through its periodic image, by a closed row of displaced atoms or by leaving a part of itself behind, which is no lone defect's route. Such forms, and the hops whose proposed paths do so, were set aside. ", "For Ru in place of Cu, with one Cu vacancy, at the interface: at its highest point in either direction the two sides have sheared by 0.5 Å, which one defect couldn't do to a wide interface, so that barrier may depend on the cell's width."]}, "run_times": ["search for forms and paths on the learned potential PET-MAD, 21 runs (107 to 138 atoms): 2 to 2,925 s each on 8 vCPUs (AMD EPYC, AMD EPYC 9755, Intel Xeon).", "search for forms and paths on the learned potential PET-MAD, 4 runs (137 to 139 atoms): 41 to 6,270 s each on 16 vCPUs (AMD EPYC, AMD EPYC 9755, Intel Xeon).", "force constants on the learned potential PET-MAD, from which DFT's optimiser starts, 43 runs (137 to 138 atoms): 35 to 176 s each on 8 vCPUs (AMD EPYC, AMD EPYC 9755, Intel Xeon).", "r²SCAN relaxations of forms, paths and saddles in the DFT code, 6 runs (137 to 138 atoms): 1,849 to 5,188 s each on 16 vCPUs (AMD EPYC, AMD EPYC 9755, Intel Xeon).", "r²SCAN relaxations of forms, paths and saddles in the DFT code, 41 runs (137 to 138 atoms): 21 to 377 s each on one H100.", "r²SCAN single point, with a search for lower electronic states, in the DFT code, 16 runs (107 to 138 atoms): 31 to 50 s each on one H100.", "PBEsol stresses of the perfect crystal, for its lattice, in the DFT code (1 atoms): 4 s on 16 vCPUs (AMD EPYC).", "PBEsol single point, with a search for lower electronic states, in the DFT code, 10 runs (107 to 138 atoms): 20 to 35 s each on one H100.", "RPBE stresses of the perfect crystal, for its lattice, in the DFT code (1 atoms): 5 s on 16 vCPUs (AMD EPYC).", "RPBE single point, with a search for lower electronic states, in the DFT code, 10 runs (107 to 138 atoms): 22 to 48 s each on one H100.", "r²SCAN single point, with a search for lower electronic states, in the DFT code (138 atoms): 64 s on one H200.", "PBEsol single point, with a search for lower electronic states, in the DFT code (138 atoms): 25 s on one H200.", "RPBE single point, with a search for lower electronic states, in the DFT code (138 atoms): 27 s on one H200.", "r²SCAN relaxations of forms, paths and saddles in the DFT code, 7 runs (107 to 108 atoms): 572 to 1,474 s each on 8 vCPUs (AMD EPYC 9755).", "r²SCAN single point, with a search for lower electronic states, in the DFT code (108 atoms): 371 s on 16 vCPUs (AMD EPYC).", "PBEsol single point, with a search for lower electronic states, in the DFT code (108 atoms): 311 s on 8 vCPUs (AMD EPYC).", "RPBE single point, with a search for lower electronic states, in the DFT code (108 atoms): 339 s on 8 vCPUs (AMD EPYC)."]}